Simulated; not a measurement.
{"formula": "MoSeS", "space_group": "P-3m1", "property": "point defect", "of": {"defect": "F on Se's site"}, "method": {"name": "DD-RSH-CAM supercell at one k-point, with the atoms held where r²SCAN+rVV10 left them after a search in PBEsol, and corrected for its size", "program": "VASP 6.6.1, with our DFT code for the band gap and the permittivities, and pydefect 0.10.1 for the correction", "known_error": "Seventeen donors' levels were 0.19 eV from measured ones on average, but the six deeper than 0.1 eV were 0.4 off and the worst 1.7."}, "notes": ["Charges from +1 to −1 were calculated, in a supercell of 54 atoms whose images lie 9.7 Å apart. There, at one mean-value k-point, away from Γ, VASP relaxed eleven defect structures with PBEsol, and then, with r²SCAN+rVV10, the best at each charge that the defect held. A relaxation stops, often at its first step in the second functional, once it is predicted to gain under 4 meV more in the first or 8 meV in the second, and that gain is counted. One that runs out of steps may have up to 50 meV left. The size correction (after Kumagai and Oba) uses a static permittivity of 6.1 to 15.8 by axis.", "VASP then ran DD-RSH-CAM on three of the defect's structures and on the perfect cell, with the atoms held. Those are the states that were stable in r²SCAN or might become so, and the hybrid hasn't tested any other charge. The valence-band top is the perfect cell's highest level, moved by r²SCAN's step from its k-point to the true top, and the gap of 1.3 eV is DD-RSH-CAM's by our DFT code. DD-RSH-CAM's share of exact exchange falls from 100% at short range to 8% at long range, which is the inverse of the crystal's electronic permittivity, and is half way between at 0.4 Å. Where a band edge is made of d levels whose shell isn't full, DD-RSH-CAM's gap can be far too wide: by 1 to 3 eV in the monoxides from MnO to NiO (Liu et al., 2020, J. Phys.: Condens. Matter 32, 015502). In our tests it is 0.7 eV too wide in TiO₂, whose shell is empty, and in LiCoO₂, whose cobalt has no moment, it is 6.5 eV where HSE06 gives 4.2.", "Only the nearest neighbours are listed, so longer bonds may be left out."], "caution": "The crystal's structure or ground state is in some doubt; see the notes after the results.", "values": {"host_band_gap_eV": 1.27, "stable_charges": [1, 0], "transition_levels": [{"charges": "+1/0", "above_valence_band_eV": 0.24, "below_conduction_band_eV": 1.04}]}, "structure": {"cell": {"a": 3.241, "c": 12.871}, "sites": [["Mo", "2c", 0, 0, 0.2375], ["Se", "2d", "1/3", "2/3", 0.3688], ["S", "2d", "1/3", "2/3", 0.1193]], "relaxed_in": "r²SCAN+rVV10", "starting_structure": "a calculated one from the Materials Project"}, "ground_state": {"method": "r²SCAN+rVV10", "program": "our DFT code", "energy_above_hull_meV_per_atom": 16, "magnetic_order": "none"}, "notes_on_the_results": {"notes": ["As the Fermi level rises through the gap, the defect's charge goes from +1 to 0. (+1/0) lies 0.24 eV above the valence-band top and 1.04 eV below the conduction-band bottom. No negative state was found to be stable in the gap (though the crossing (0/−1) lies only 0.03 eV inside the conduction band).", "Counting from the valence-band top, the study from r²SCAN+rVV10's energies, in HSE06's gap of 1.3 eV, has (+1/0) at 0.40 eV; (0/−1) at 1.20 eV. That puts (+1/0) 0.89 eV and (0/−1) 0.10 eV below HSE06's conduction-band bottom.", "At a charge of +1, it has 3 Mo at 2.21 Å, where Se had 3 Mo at 2.52 Å, and lies 0.5 Å off the site. At a charge of 0, with one unpaired electron and 73% of the atoms' spin on one Mo, it has 3 Mo at 2.15 to 2.67 Å, where Se had 3 Mo at 2.52 Å, and lies 0.5 Å off the site.", "The remaining notes are on the crystal's structure and ground state.", "At its size, the gap in r²SCAN+rVV10 is typically 20 to 40% too narrow, by our tests, and can be under half the real one."]}, "run_times": {"this_property": ["Our DFT code, r²SCAN DFPT permittivity and Born charges with their ground state (6 atoms, 225 k-points, further k-points of its own for the field's response): 40 s on 4 vCPUs (Intel Xeon).", "Our DFT code, RPA@r²SCAN dielectric matrix at one q-point with its ground state (6 atoms, 9 k-points, 1,051 empty bands, 150 eV screening cutoff): 7 s on 16 vCPUs (AMD EPYC).", "Our DFT code, DD-RSH-CAM single point, 2 runs (6 atoms, 225 k-points): 22 to 32 s each on 16 vCPUs.", "Our DFT code, DD-RSH-CAM's screened stand-in single point with band energies (6 atoms, 225 k-points, bands at 3 k-points): 82 s on 16 vCPUs (Intel Xeon).", "Our DFT code, r²SCAN single point, 2 runs (6 atoms): 4 s (98 k-points) and 16 s (432 k-points) on 4 vCPUs.", "Our DFT code, r²SCAN single point with band energies, 4 runs (6 atoms, 225 k-points): from 3 s (bands at 21 k-points) to 8 s (bands at 31 k-points) on 4 vCPUs, summing to 25 s.", "Our DFT code, HSE06 single point with band energies (6 atoms, 225 k-points, bands at 3 k-points): 1.7 min on 16 vCPUs (Intel Xeon).", "Our DFT code, HSE06 single point (6 atoms, 225 k-points): 18 s on 16 vCPUs (AMD EPYC).", "Our DFT code, r²SCAN DFPT Γ-point phonons, permittivity and Born charges with their ground state (6 atoms, 225 k-points, further k-points of its own for the field's response): 49 s on 4 vCPUs (Intel Xeon 6975P-C).", "pydefect, finite-size charge corrections, 12 runs: 2 to 4 s each on 4 vCPUs, summing to 30 s.", "Its runs, timed or not, include those on the perfect crystal, and the semilocal search for the defect's structures."]}}